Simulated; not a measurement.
{"formula": "V4SnC2S", "space_group": "P-6m2", "property": "relaxed structure and formation energy", "method": {"name": "r²SCAN", "program": "dft", "known_error": "On magnetic metals in our tests, it missed measured formation enthalpies by 0.08 eV per atom and volumes by 2% on average. Its competing phases and elements may have used any of our builds. Put on one zero, their energies agreed within 0.13 meV per atom in nine of ten, but about one magnetic run in fifty ended in another state."}, "notes": ["A learned potential took the relaxation's first steps, and DFT finished it. No distortion of lower symmetry was looked for, except any that an order of spins or orbitals brings, so the crystal may be unstable against one.", "The values with spin–orbit coupling rest on a further run, with no atom moved and the spins started along c. All the others leave it out.", "The hull is built from a list of measured and predicted phases of these elements, in the same method. Most of those were relaxed by a learned potential and then loosely by DFT, which in a few left the potential's cell as it was.", "In our tests the cohesive energies of 22 transition metals missed by 0.4 eV per atom on average, and a compound carries its elements' errors in proportion.", "The states at the Fermi level are averaged over about 0.1 eV.", "A label such as V1 counts that element's sites, in the structure's order.", "Our list of phases has no other structure of this formula, so none was compared.", "r²SCAN can give a metal moments that are too large, or that the real one lacks, and can choose the wrong order."], "structure": {"cell": {"a": 3.111, "c": 11.827}, "sites": [["V", "2g", 0, 0, 0.3622], ["V", "2h", "1/3", "2/3", 0.1924], ["Sn", "1a", 0, 0, 0], ["C", "2i", "2/3", "1/3", 0.2727], ["S", "1d", "1/3", "2/3", 0.5]], "relaxed_in": "r²SCAN", "before_relaxation": {"source": "a calculated one from the Open Quantum Materials Database", "space_group": "P-6m2", "cell": {"a": 3.101, "c": 11.91}, "sites": [["V", "2g", 0, 0, 0.3634], ["V", "2h", "1/3", "2/3", 0.1923], ["Sn", "1a", 0, 0, 0], ["C", "2i", "2/3", "1/3", 0.2733], ["S", "1d", "1/3", "2/3", 0.5]]}}, "values": {"formation_energy_eV_per_atom": -0.635, "energy_above_hull_meV_per_atom": 83, "cohesive_energy_eV_per_atom": 5.65, "band_gap_eV": 0.0, "states_at_fermi_level_per_eV_per_atom": 0.5, "unenhanced_sommerfeld_coefficient_mJ_per_K2_per_mol_of_atoms": 1.19, "density_g_per_cm3": 6.34, "volume_Å3_per_atom": 12.39, "magnetic_order": "antiferromagnetic", "kind_of_order_is_decided_in_this_method": true, "net_moment_μB_per_formula_unit": 0.0, "formation_energy_with_spin_orbit_eV_per_atom": -0.635, "band_gap_with_spin_orbit_eV": 0.0, "states_at_fermi_level_with_spin_orbit_per_eV_per_atom": 0.51, "dimensions_of_bonding": 3, "is_polar": false, "nearest_neighbours_Å": {"V–C": 2.03, "V–S": 2.43, "V–Sn": 2.9}, "neighbours": {"V1": "3 C at 2.09 Å, 3 S at 2.43 Å and 10 V (3 at 2.69, 6 at 3.11 and 1 at 3.26 Å) [VC₃S₃ octahedron, angles 80 to 97°]", "V2": "3 C at 2.03 Å, 9 V (3 at 2.69 and 6 at 3.11 Å) and 3 Sn at 2.90 Å", "Sn": "6 V at 2.90 Å and 6 Sn at 3.11 Å [anticuboctahedron]", "C": "6 V (3 at 2.03 and 3 at 2.09 Å)", "S": "6 V at 2.43 Å"}, "lowest_mixture_of_other_formulas": [{"formula": "V6C5", "space_group": "P3_112", "share_of_atoms": 0.344, "formation_energy_eV_per_atom": -0.662, "structure_is_from": "the Materials Project"}, {"formula": "V2C", "space_group": "Pnma", "share_of_atoms": 0.281, "formation_energy_eV_per_atom": -0.572, "structure_is_by_analogy": true}, {"formula": "VS", "space_group": "P6_3/mmc", "share_of_atoms": 0.25, "formation_energy_eV_per_atom": -1.319, "structure_is_from": "the Materials Project"}, {"formula": "Sn", "share_of_atoms": 0.125}], "energy_above_that_mixture_meV_per_atom": 83}, "notes_on_the_results": {"notes": ["Through its 3 C and 3 S, V1 shares a face with 1 V, edges with 9 V, and corners with 9 V (V–C/S–V 137 to 177°). Through its 3 C, V2 shares edges with 3 V, and corners with 9 V (V–C–V 100 to 177°). That count leaves out Sn.", "The formation energy is relative to bcc V, grey Sn, graphite and orthorhombic S₈.", "The V₂C in the mixture lies 9 meV per atom below a measured form, which is in space group Pbcn (COD 1533881)."]}, "run_times": {"relaxation_and_ground_state": ["The learned potential PET-OMat, first guess at the structure, which DFT may not use (8 atoms): 11 s on 4 vCPUs (AMD EPYC).", "r²SCAN single point, 9 runs (8 atoms): from 12 s (676 k-points, light settings) to 35 s (1,280 k-points, spin-polarised) on 4 vCPUs, summing to 3.6 min.", "r²SCAN single point, 14 runs (spin-polarised): from 9 s (16 atoms, 338 k-points, light settings) to 41 s (16 atoms, 900 k-points) on 16 vCPUs (AMD EPYC), summing to 4.4 min.", "r²SCAN relaxation, 4 runs: from 14 s (8 atoms, 576 k-points, spin-polarised, 6 steps) to 42 s (16 atoms, 900 k-points, spin-polarised, 5 steps) on 16 vCPUs (AMD EPYC), summing to 1.8 min.", "r²SCAN relaxation (8 atoms, 576 k-points, 5 steps): 20 s on 4 vCPUs (AMD EPYC).", "r²SCAN single point, 2 runs (8 atoms, 676 k-points, spin-polarised, light settings): 2.0 to 2.3 min each on 4 vCPUs (AMD EPYC).", "r²SCAN single point with band energies (16 atoms, 900 k-points, bands at 116 k-points, spin-polarised): 44 s on 16 vCPUs (AMD EPYC).", "r²SCAN single point with density of states (16 atoms, 162 k-points, 1,296-point k-mesh for the density of states, spin-polarised): 24 s on 16 vCPUs (AMD EPYC).", "r²SCAN+SOC single point with density of states (16 atoms, 162 k-points, 1,296-point k-mesh for the density of states): 53 s on 16 vCPUs (AMD EPYC).", "Together these used 2.7 vCPU-hours."]}}